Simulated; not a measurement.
{"what": "The passage of one Ni atom through monolayer 1H-MoS₂ with two S vacancies, one in each face and as close as they can be, at 2% biaxial tension.", "series": ["Metals through monolayer 1H-MoS₂ with two S vacancies, one in each face and as close as they can be, at 2% biaxial tension (the metal changes)", "Ni through monolayer 1H-MoS₂ with two S vacancies, one in each face and as close as they can be, under biaxial tension (the strain changes)"], "method": "Plane-wave PAW DFT in our DFT code, with a smooth cutoff about 480 eV, Gaussian smearing of 0.01 eV, a dipole correction and a search for lower electronic states at each minimum and top. Structures, and every value that names no other method, are from r²SCAN+rVV10 on Γ alone, at its own lattice constant. The values of HSE06+rVV10, rev-vdW-DF2, RPBE are single points at those structures, and not their own minima or saddles. HSE06's rVV10 has our DFT code's own fitted damping. RPBE has no dispersion. Each value under energies includes the change that r²SCAN+rVV10 gave on a Γ-centred 3×3 k-mesh. The periodic cell is neutral, with one guest, and the sheet free-standing, with no substrate, metal film or field. Energies are static, with no zero-point or thermal terms, and with collinear spin and no spin–orbit coupling.", "search": "The learned potential PET-MAD-S 1.6 proposed the structures: it dropped the atom on up to ten spots of each face (or of one, where they're alike) and put it at 16 random places in the sheet, all within 2.5 Å of the defect's middle, and relaxed 12 ways through, of which 1 had its minima relaxed in DFT. The minima and tops given here were then relaxed in r²SCAN+rVV10, with every atom free and the cell fixed, the tops by a climbing elastic band. The atom was also dropped into the widest channel in r²SCAN+rVV10 itself. The path is the lowest over all those hops, which may be joined through copies by symmetry. Hops that looked far lower than the highest weren't climbed. No path was tried on which the atom stays behind in place of one of the sheet's, so a lower route may exist.", "lab_check": "The barriers are unchecked, as we found no measured one for a metal's passage through a known opening. Against related measurements, mostly on supported sheets or bulk crystals, r²SCAN+rVV10 missed two of our marks. Taking a top under the free atom's energy plus 0.3 eV as passable, it gave 4 of 5 reported outcomes (3 of them inferred with DFT's help), but not the only one that was blocked, Au at bilayer silica. For K on graphene it gave a binding 46% (0.46 eV) stronger, and a height just over 7% lower, than those on graphite, against marks of 25% and 7%. It met our marks on 6 bond lengths in graphene's holes (1.2% off on average; 4 are EXAFS fits of N-doped carbon powders) and on adatoms' sites and magnetism (5 of 6 right, but not Co's site).", "known_errors": "The search can miss a lower path or minimum. A second one, with other random starts and twice the effort, moved 5 of 58 random cases' barriers by over 0.1 eV: one down by 0.4 eV (53%), and four up by 8 to 14%. Another learned potential led DFT to a barrier over 0.1 eV lower in 2 of 27 (by 4 to 5%), and to such a deeper minimum in 1 of 28 (by 7% of its binding). Cells about twice as large moved 10 barriers by 0.05 eV on average (1.5% of their mean, but 45% of the smallest), and their binding energies by up to 7%, though the cases that depend most on the k-mesh weren't among them. In 4 cases VASP, on the same structures, differed by up to 0.02 eV in the barrier (at most 8%) and up to 0.13 eV in the binding energy (29% of that one).", "definitions": "A minimum counts if the guest has pulled none of the sheet's atoms from its place and lies within 3.3 Å of the defect's axis, or else only where no other was found. A landing is the lowest such one that an atom dropped from that side relaxed into, which can lie within the sheet, or at which the proposed paths stopped at over 2.1 Å from the middle on that side, if the way from there has the same top. A barrier is the path's top over that landing, so it leaves out the energy to get away again afterwards. The binding energy is the free atom's and the empty sheet's, less that of the deepest minimum that counts, which needn't lie on the path. A height is over the sheet's middle plane, as that lies about the atom. The solid metal is fcc Ni.", "doubts": ["Some of these results are doubtful; see the notes after them."], "empty_sheet": {"cell": "Mo27S52", "unstrained_lattice_constant_A": 3.172, "faces_are_alike": true, "widest_straight_channel_radius_to_the_nuclei_A": 1.77, "cell_moment_muB": {"r²SCAN+rVV10": 0.0, "HSE06+rVV10": 0.0, "rev-vdW-DF2": 0.0, "RPBE": 0.0}, "highest_filled_and_lowest_empty_level_from_the_upper_vacuum_eV": {"r²SCAN+rVV10": [-5.95, -5.02], "HSE06+rVV10": [-6.26, -4.85]}, "about": "This is the lowest form that was found from starts near the plain cut. One whose atoms have hopped to other sites could be lower.", "largest_move_as_the_opening_relaxed_A": 0.18}, "free_atom_moment_muB": {"r²SCAN+rVV10": 2.0, "HSE06+rVV10": 2.0, "rev-vdW-DF2": 2.0, "RPBE": 2.0}, "energies": {"barrier_from_above_eV": {"r²SCAN+rVV10": 1.21, "HSE06+rVV10": 1.36, "rev-vdW-DF2": 1.26, "RPBE": 1.57}, "binding_energy_eV": {"r²SCAN+rVV10": 4.12, "HSE06+rVV10": 3.48, "rev-vdW-DF2": 4.32, "RPBE": 3.52}, "top_over_the_free_atom_eV": {"r²SCAN+rVV10": -2.91, "HSE06+rVV10": -2.12, "rev-vdW-DF2": -3.07, "RPBE": -1.95}, "deepest_minimum_over_the_solid_metal_eV": {"r²SCAN+rVV10": 0.73}, "top_over_the_solid_metal_eV": {"r²SCAN+rVV10": 1.94}, "deepest_minimum_over_an_adatom_on_the_perfect_sheet_eV": {"r²SCAN+rVV10": -0.76, "HSE06+rVV10": -1.1, "rev-vdW-DF2": -0.82, "RPBE": -0.79}, "top_over_an_adatom_on_the_perfect_sheet_eV": {"r²SCAN+rVV10": 0.45, "HSE06+rVV10": 0.26, "rev-vdW-DF2": 0.43, "RPBE": 0.78}}, "agreement": {"barrier_from_above": "The 4 functionals span 0.36 eV (30% of r²SCAN+rVV10's value), and agree on the sign.", "binding_energy": "The 4 functionals span 0.84 eV (20% of r²SCAN+rVV10's value), and agree on the sign.", "top_over_the_free_atom": "The 4 functionals span 1.12 eV (38% of r²SCAN+rVV10's value), and agree on the sign."}, "rates": {"about": "log₁₀ of the passages a second of an atom at the upper landing, by Arrhenius's law with an assumed, and not calculated, attempt frequency of 10¹³ per second. It leaves out getting away on the far side, and the atom's leaving by easier ways.", "at_100_C": {"r²SCAN+rVV10": -3.3, "HSE06+rVV10": -5.4, "rev-vdW-DF2": -4.0, "RPBE": -8.2, "spread_in_decades": 4.9}, "at_400_C": {"r²SCAN+rVV10": 3.9, "HSE06+rVV10": 2.8, "rev-vdW-DF2": 3.6, "RPBE": 1.2, "spread_in_decades": 2.7}}, "landing_from_above": {"height_A": 1.72, "nearest_neighbours_A": {"Mo": [2.47, 2.47, 2.47]}, "guest_hirshfeld_moment_muB": 0.0, "guest_bader_charge_e": -0.01, "largest_move_of_a_sheet_atom_A": 0.08, "cell_moment_muB": {"r²SCAN+rVV10": 0.0, "HSE06+rVV10": 0.0, "rev-vdW-DF2": 0.0, "RPBE": 0.0}, "highest_filled_and_lowest_empty_level_from_the_upper_vacuum_eV": {"r²SCAN+rVV10": [-5.81, -4.83], "HSE06+rVV10": [-6.09, -4.65]}}, "top_of_the_path": {"height_A": 0.42, "nearest_neighbours_A": {"Mo": [2.2, 2.2, 2.22]}, "guest_hirshfeld_moment_muB": 0.0, "guest_bader_charge_e": -0.51, "largest_move_of_a_sheet_atom_A": 0.5, "cell_moment_muB": {"r²SCAN+rVV10": 0.0, "HSE06+rVV10": 2.0, "rev-vdW-DF2": 0.0, "RPBE": 0.0}, "about_the_moments": "On the finer k-mesh r²SCAN+rVV10 gives the cell 2.0 μB, so these moments, and the splitting of any levels, come partly from the coarser one.", "highest_filled_and_lowest_empty_level_from_the_upper_vacuum_eV": {"r²SCAN+rVV10": [-5.69, -5.31], "HSE06+rVV10": [-6.17, -5.22]}, "energy_of_bending_the_sheet_alone_eV": 1.95}, "path": {"about": "From above to below, in r²SCAN+rVV10, without the finer mesh. Energies count from the landing from above, and the images' include the smearing's entropy.", "steps": [{"minimum_eV": 0.0, "height_A": 1.72, "nearest_neighbours_A": {"Mo": [2.47, 2.47, 2.47]}}, {"hop": "climbed", "top_eV": 1.23, "images_height_A": [1.72, 1.23, 0.76, 0.42, -0.37, -1.2, -1.72], "images_eV": [0.0, 0.76, 1.08, 1.23, 1.18, 0.79, 0.0], "images_cell_moment_muB": [0.0, 2.0, 2.0, 0.0, 0.0, 2.0, 0.0]}, {"minimum_eV": 0.0, "height_A": -1.72, "nearest_neighbours_A": {"Mo": [2.47, 2.47, 2.47]}}], "crosses_this_far_from_the_axis_A": 0.1}, "structures": {"about": "Cartesian positions in Å, from r²SCAN+rVV10, of the guest and of 24 of the sheet's atoms about its way.", "cell": [[14.561, 8.407, 0.0], [-14.561, 8.407, 0.0], [0.0, 0.0, 17.0]], "empty": ["Mo 3.17 -1.83 0.00", "Mo 1.47 0.85 0.00", "S 3.11 0.02 1.53", "S 3.11 0.02 -1.53", "Mo 4.81 0.94 0.00", "Mo -1.47 0.85 0.00", "Mo -3.22 3.69 0.00", "S -1.57 2.69 1.53", "S -1.57 2.69 -1.53", "Mo 0.00 3.67 0.00", "S 1.57 2.69 1.53", "S 1.57 2.69 -1.53", "Mo 3.22 3.69 0.00", "Mo -1.59 -4.63 0.00", "Mo -3.17 -1.83 0.00", "S -1.54 -2.71 1.53", "S -1.54 -2.71 -1.53", "Mo 1.59 -4.63 0.00", "Mo 0.00 -1.69 0.00", "S 1.54 -2.71 1.53", "S 1.54 -2.71 -1.53", "Mo -4.81 0.94 0.00", "S -3.11 0.02 1.53", "S -3.11 0.02 -1.53"], "landing_from_above": ["Ni 0.00 0.00 1.71", "Mo 3.19 -1.84 0.00", "Mo 1.54 0.89 -0.01", "S 3.14 0.02 1.54", "S 3.16 0.00 -1.55", "Mo 4.82 0.93 0.00", "Mo -1.54 0.89 -0.01", "Mo -3.22 3.71 0.00", "S -1.59 2.71 1.54", "S -1.58 2.73 -1.55", "Mo 0.00 3.68 0.00", "S 1.58 2.71 1.54", "S 1.58 2.73 -1.55", "Mo 3.22 3.71 0.00", "Mo -1.60 -4.64 0.00", "Mo -3.19 -1.84 0.01", "S -1.56 -2.73 1.54", "S -1.58 -2.73 -1.54", "Mo 1.60 -4.64 0.00", "Mo 0.00 -1.78 -0.01", "S 1.56 -2.73 1.54", "S 1.57 -2.73 -1.55", "Mo -4.82 0.94 0.00", "S -3.14 0.02 1.54", "S -3.16 0.00 -1.54"], "top_of_the_path": ["Ni 0.06 -0.03 0.43", "Mo 3.20 -1.85 0.02", "Mo 1.87 1.15 0.02", "S 3.29 0.03 1.56", "S 3.28 0.02 -1.55", "Mo 4.91 0.94 0.00", "Mo -1.83 1.05 0.01", "Mo -3.26 3.78 0.00", "S -1.66 2.83 1.56", "S -1.64 2.83 -1.56", "Mo 0.01 3.70 0.01", "S 1.68 2.89 1.58", "S 1.66 2.87 -1.58", "Mo 3.27 3.81 0.00", "Mo -1.67 -4.74 0.00", "Mo -3.20 -1.86 0.01", "S -1.66 -2.90 1.58", "S -1.66 -2.87 -1.58", "Mo 1.64 -4.72 0.00", "Mo -0.06 -2.19 0.02", "S 1.62 -2.86 1.56", "S 1.62 -2.85 -1.55", "Mo -4.90 0.93 0.00", "S -3.27 0.02 1.56", "S -3.27 0.01 -1.56"]}, "notes_on_the_results": {"doubts": ["The top is a crossing of two electronic states, and not a smooth saddle. Other functionals would put that crossing elsewhere, so their single points there are probably too low."]}, "run_times": ["relaxation with r²SCAN+rVV10 in our DFT code (3 atoms): 6 s on 8 vCPUs (AMD EPYC).", "starting structures, relaxed by the learned potential PET-MAD-S 1.6 (79 atoms): 62 s on 4 vCPUs (AMD EPYC).", "r²SCAN+rVV10 relaxations in our DFT code, with searches for lower electronic states, 18 runs (79 to 80 atoms): 154 to 928 s each on 16 vCPUs (AMD EPYC, Intel Xeon).", "a search for resting places and paths, by the learned potential PET-MAD-S 1.6 (80 atoms): 1,008 s on 8 vCPUs (AMD EPYC).", "r²SCAN+rVV10 climbing elastic band in our DFT code, with a search for lower electronic states at its top, 2 runs (80 atoms): 3,444 to 5,289 s each on 16 vCPUs (AMD EPYC, Intel Xeon).", "single points in our DFT code, with searches for lower electronic states, by r²SCAN+rVV10, rev-vdW-DF2, RPBE, 4 runs (1 to 80 atoms): 107 to 1,602 s each on 16 vCPUs (AMD EPYC, Intel Xeon).", "HSE06+rVV10 single point in our DFT code, started from r²SCAN+rVV10's, with searches for lower electronic states, 2 runs (80 atoms): 2,159 to 5,582 s each on 16 vCPUs (AMD EPYC, Intel Xeon).", "single points in our DFT code, with searches for lower electronic states, by r²SCAN+rVV10 (79 atoms): 257 s on 16 vCPUs (AMD EPYC).", "HSE06+rVV10 single point in our DFT code, started from r²SCAN+rVV10's, with searches for lower electronic states (1 atoms): 30 s on one H200.", "HSE06+rVV10 single point in our DFT code, started from r²SCAN+rVV10's, with searches for lower electronic states (79 atoms): 60 s on one H100.", "r²SCAN+rVV10 relaxation of the solid metal in our DFT code (1 atoms): 8 s on 8 vCPUs (AMD EPYC)."]}